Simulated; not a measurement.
{"fragment": "CH3I", "formula": "CH3I", "face": "Ti₅Si₃(0001)", "about": "Part of a network of reactions for the thermal atomic layer deposition of Ti5Si3 on itself. The slab was cut from the crystal at rev-vdW-DF2's lattice (a = 7.444, c = 5.105 Å), and is 7.7 Å thick, with its lowest 53% of atoms held and Si and Ti outermost. In rev-vdW-DF2 it had the lowest surface energy of 13 endings of 3 low-index faces that aren't polar, each in its smallest cell, at chemical potentials midway between those of the film's equilibria with its two neighbouring solids. It's a magnet in rev-vdW-DF2, with up to 0.3 μB on an atom, and the learned potentials that proposed its structures take no spin. In rev-vdW-DF2's tests of this slab with Cl, CO and an adatom, a finer k-mesh than the energies' moved an energy of adsorption by up to 0.005 eV (0.2%), and more held layers by 0.08 eV (3.8%), where the percentages are of those energies' mean size. The moments lie in the slab's held underside, and the calculated crystal has none. They vary by a few μB a cell with the method and the k-mesh, at little cost in energy. r²SCAN+rVV10 would make the clean slab a stronger magnet, and 10 meV an atom lower than without spin, but that state isn't used.", "method": "Plane-wave PAW DFT. rev-vdW-DF2 made the structures and vibrations, from starts that learned potentials proposed, and r²SCAN+rVV10, optB88-vdW and RPBE are single points on those structures. optB88-vdW is close kin to rev-vdW-DF2, so their agreement shows little, and RPBE has no dispersion, so it binds large fragments too weakly. A star marks what is adsorbed. Each fragment is alone in its cell on a clean face, where a film that grows is crowded and rough. Energies are electronic, with no zero-point energy unless they say so. The slab is Ti54Si36, with its lowest 48 atoms held, in a cell of 1.44 nm² by 25 Å, with a dipole correction. Its k-mesh is 2×2 shifted for structures and 3×3 shifted for energies, which are extrapolated from a Gaussian smearing of 0.2 eV. Each energy had a search for lower electronic states. rev-vdW-DF2's also tested for a magnet, and the other methods have spin only where it found one. Free molecules and solids were relaxed in rev-vdW-DF2 too, in cells and meshes of their own, and each method has one cutoff for them and the slab. Atoms count as bonded within 1.22 times the sum of their covalent radii plus 0.1 Å, and hollows of different stacking aren't told apart. Wavenumbers are with the slab held still, so by the reduced mass the stretch of a bond to one of its atoms is too low, by up to about half where that atom is much the lighter.", "search": "The learned potential PET-MAD relaxed 40 starts, which were made by docking it at random sites. It then tried 16 changes to the lowest. Another learned potential relaxed 96 more starts. DFT relaxed 6 of the proposed structures.", "known_errors": ["Against 9 binding energies of H, O and small molecules on Ru, Rh and Ir, derived from measurements, the mean absolute error was 0.33 eV (29% of the mean size) in rev-vdW-DF2, 0.49 (43%) in r²SCAN+rVV10, 0.33 (29%) in optB88-vdW and 0.29 (25%) in RPBE. In rev-vdW-DF2, all of them were too strong. RPBE's error is mostly that of NH₃ and two alkanes, which it binds too weakly or not at all. In rev-vdW-DF2, 7 differences between them of over 0.2 eV (0.61 on average) were 25% off, and 100% had the right sign. So rev-vdW-DF2 missed our pass mark (0.2 eV and 25%, with differences under 50% off and 85% right in sign). Trends between faces are barely tested. No measured case had a halogen, a precursor or a large ligand, or was on Mo or a compound.", "A random 75 early fragments were searched again, about three times as hard and from another seed. In rev-vdW-DF2 that found a state over 0.1 eV lower (3% of a mean formation energy) in 6 of them, by at most 0.8 eV. The larger ones among them had had about 50 to 65 starts on PET-MAD, where later ones have 112."], "first_starts_that_became_something_else_on_PET-MAD": {"CH3* + I*": 9}, "adsorption_energy_eV": {"reaction": "CH3I(g) → CH3I*", "rev-vdW-DF2": -1.24, "r²SCAN+rVV10": -1.28, "optB88-vdW": -1.22, "RPBE": -0.5, "range": "0.78 eV, 74% of their mean size (0.06 eV without RPBE)", "signs": "agree"}, "formation_energy_eV": {"reaction": "CH4(g) + HI(g) → CH3I* + H2(g)", "rev-vdW-DF2": -0.58, "r²SCAN+rVV10": -0.55, "optB88-vdW": -0.59, "RPBE": 0.23, "range": "0.82 eV, 168% of their mean size (0.04 eV without RPBE)", "signs": "differ, but only by RPBE's"}, "desorption": {"about": "Whole, by detailed balance with an ideal gas, assuming that every collision sticks with no barrier, on 15 sites a nm². It may react sooner. The adsorbate's atoms vibrate harmonically on a rigid slab, with imaginary modes and those under 50 cm⁻¹ raised to that, which understates the entropy of what is loosely bound.", "°C": [200, 300, 400], "rev-vdW-DF2_zero_point_change_on_adsorbing_eV": -0.01, "free_energy_of_adsorption_at_10_Pa_eV": {"rev-vdW-DF2": [-0.15, 0.07, 0.28], "r²SCAN+rVV10": [-0.19, 0.02, 0.24], "optB88-vdW": [-0.13, 0.09, 0.3], "RPBE": [0.59, 0.8, 1.02]}, "log10_rate_constant_per_s": {"rev-vdW-DF2": [2.3, 4.4, 5.9], "r²SCAN+rVV10": [1.8, 4.0, 5.5], "optB88-vdW": [2.4, 4.5, 6.0], "RPBE": [10.1, 10.8, 11.4], "range": [8.3, 6.8, 5.9], "range_without_RPBE": [0.6, 0.5, 0.5]}}, "in_rev-vdW-DF2": {"bonded": "I to 2 Ti", "bonds_to_the_slab_Å": {"I5–Ti(s)": [2.83, 2.83]}, "own_bonds_Å": {"C1–H2": 1.09, "C1–H3": 1.09, "C1–H4": 1.09, "C1–I5": 2.3}, "bader_charge_e": -0.28, "bader_charges_e": {"C1": -0.18, "H2": 0.04, "H3": 0.05, "H4": 0.05, "I5": -0.24}, "work_function_eV": {"clean": 4.54, "with_it": 4.12}, "d_band_centre_of_the_bonded_atoms_when_clean_eV": 0.95, "moment_of_the_cell_μB": {"clean": 2.07, "with_it": 1.5}, "largest_move_of_a_slab_atom_Å": 0.24, "wavenumbers_cm-1": "44 48 59 75 101 125 319 732 747 1101 1385 1391 2976 3110 3114", "poses_and_their_eV_above_it_on_the_structures_mesh": [["I to 2 Ti", 0.0], ["I to 3 Ti", 0.0]], "structure_Å": "C1 0.00 0.00 3.44; H2 0.29 0.14 4.48; H3 0.00 -1.05 3.12; H4 -0.91 0.54 3.15; I5 1.66 0.99 2.19; Ti(s) 2.11 -0.56 -0.14; Ti(s) 0.54 2.15 -0.14"}, "doubts": ["Some of these results are doubtful; see the notes after them."], "notes_on_the_results": {"doubts": ["It has no spin in r²SCAN+rVV10, which would make the slab a stronger magnet. Its energy includes rev-vdW-DF2's change with spin less the clean slab's, of -0.01 eV.", "It had the program's warning on its electronic state: unconfirmed state.", "In DFT 4 of its 6 starts didn't stay whole, and the lowest of those became CH3* + I*, so this minimum may be a high and short-lived one, whose energy is no guide to how strongly the face binds it."]}, "run_times": ["a search for a fragment's poses with the learned potential PET-MAD (95 atoms): 291 s on 16 vCPUs (Intel Xeon).", "relaxations with a learned potential, and not DFT (95 atoms): 12 s on one shared H100.", "rev-vdW-DF2 relaxation of a slab, 7 runs (90 to 95 atoms): 360 to 3,064 s each on 16 vCPUs (AMD EPYC, Intel Xeon).", "rev-vdW-DF2 single point on a slab, with a search for lower electronic states, 6 runs (90 to 95 atoms): 38 to 9,352 s each on 16 vCPUs (AMD EPYC, Intel Xeon).", "r²SCAN+rVV10 single point on a slab, with a search for lower electronic states, 2 runs (90 to 95 atoms): 279 to 334 s each on 16 vCPUs (AMD EPYC, Intel Xeon).", "optB88-vdW single point on a slab, with a search for lower electronic states, 2 runs (90 to 95 atoms): 889 to 3,219 s each on 16 vCPUs (AMD EPYC, Intel Xeon).", "RPBE single point on a slab, with a search for lower electronic states, 2 runs (90 to 95 atoms): 855 to 1,175 s each on 16 vCPUs (AMD EPYC).", "rev-vdW-DF2 force constants of an adsorbate by finite differences in the DFT code (95 atoms): 1,528 s on 16 vCPUs (AMD EPYC)."]}